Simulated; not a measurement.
{"formula": "FePd2Pt8", "space_group": "C2/m", "property": "magnetocrystalline anisotropy and orbital moments", "method": {"name": "r²SCAN with spin–orbit coupling, in the projected form, by second variation, summed by tetrahedra", "program": "dft", "known_error": "On 20 ferromagnetic metals in our tests, given their measured structures and orders, it had the measured easy direction for 16 and the anisotropy constant within a factor of two for 10, but another order can reverse its sign. r²SCAN has no unique form for spins that can tilt. On 60 random magnets with small cells, in the DFT code but with smearing, older PAW data and coarser k-meshes, the spin–orbit part in its multicollinear form, which we trust less, differed from the projected form's by a median of 21%, and had the other sign for 6. In the projected form, second variation came within 10% of self-consistent runs for 56 of the 58 of those that had both."}, "notes": ["The anisotropy field is 2K/M, the magnetic hardness is √(K/μ₀M²), and the bound on the energy product is for a coercivity as large as that field.", "With so heavy an element, second variation can be a third off a self-consistent result.", "The anisotropy is for 0 K, and includes the dipolar energy. We haven't tested the orbital moments against measurements.", "An element's sites are numbered as they come in the structure.", "The remaining notes are on the crystal's structure and ground state.", "r²SCAN puts the magnetic metals Cr, Fe and Co too low in energy beside many of their compounds, so one that has been made can seem unstable, most of all where that element is among its competing phases.", "r²SCAN can give a metal moments that are too large, or that the real one lacks, and can choose the wrong order."], "structure": {"cell": {"a": 14.136, "b": 3.896, "c": 6.216, "beta": 105.4}, "sites": [["Fe", "2a", 0, 0, 0], ["Pd", "4i", 0.2759, 0, 0.3677], ["Pt", "4i", 0.0895, 0, 0.439], ["Pt", "4i", 0.1797, 0, 0.911], ["Pt", "4i", 0.3679, 0, 0.8274], ["Pt", "4i", 0.4553, 0, 0.2717]], "relaxed_in": "r²SCAN", "starting_structure": "a calculated one from the Alexandria database"}, "values": {"anisotropy_constant_MJ_per_m3": 1.19, "anisotropy_energy_meV_per_magnetic_atom": 1.2, "easy_axis": "[0.16 0 1]", "hard_axis": "b", "direction_is_clear_of_the_k_point_error": true, "anisotropy_field_T": 6.7, "magnetic_hardness_parameter": 2.76, "bound_on_the_energy_product_kJ_per_m3": 39, "spin_magnetisation_T": 0.44, "orbital_moments_μB": {"spins along [0.16 0 1]": {"Fe": 0.072, "Pt1": 0.071, "Pt2": 0.061, "Pt3": 0.067, "Pt4": 0.064}, "spins along [4 0 −1]": {"Fe": 0.068, "Pt1": 0.067, "Pt2": 0.064, "Pt3": 0.073, "Pt4": 0.055}}}, "ground_state": {"method": "r²SCAN", "program": "dft", "energy_above_hull_meV_per_atom": 6, "magnetic_order": "ferromagnetic"}, "notes_on_the_results": {"notes": ["Spin–orbit coupling is added to the collinear state by second variation. In r²SCAN the spin moments within atomic spheres are Fe 3.56, Pd 0.22, Pt1 0.29, Pt2 0.27, Pt3 0.34, Pt4 0.33 μB. The magnetic atoms are taken to be those of Fe.", "The easiest direction is [0.16 0 1]. Spins along [4 0 −1] cost 1.23 meV per magnetic atom more, and along b, the hardest, 1.77. The barrier between the first two is K = 1.19 MJ/m³, to within about 0.10 from the k-points and how they are summed.", "In meV per magnetic atom, the energy along [4 0 −1] less that along [0.16 0 1] is made of +1.06 from spin–orbit coupling in second variation with smearing, +0.16 from removing the smearing and +0.00 from the dipolar fields between the atoms (without a sample's shape). Half the change in each element's spin–orbit energy is Fe +0.00, Pd −0.05, Pt +0.65. That splits what two elements cause together equally between them, and would add up to the first part if second order were exact. Here the shares add up to +0.60, which is far from it, so they are at best a rough guide to which element causes the anisotropy.", "Orbital moments are means over a site's atoms, projected on orthogonalised (Löwdin) atomic orbitals, in second variation, and positive where parallel to the atom's spin.", "The dipolar part is summed over the spin density of the run without spin–orbit coupling. It leaves out each atom's field on itself, taking an atom to be all the points that lie nearest to it.", "In its projected form, r²SCAN sees the spin density only along the direction that is being tested, so a tilt of the spins away from that direction has no exchange field.", "By the DFT code's own check, second variation's spin–orbit part may be off even in sign, through terms of higher order in the coupling or too coarse a k-mesh.", "The finest k-mesh has 6,075 points. The directions' energies are summed on it by tetrahedra, which have no smearing but converge more slowly with the k-mesh. The density, the spin and orbital moments and the elements' shares have a Gaussian smearing of 0.1 eV. The PAW data and the cutoff, of 627 eV, are the defaults of the DFT code."]}, "run_times": {"this_property": ["r²SCAN single point (11 atoms, 225 k-points, spin-polarised): 39 s on 8 vCPUs (Intel Xeon).", "NumPy and SciPy, dipolar sum over the spin density: 4 s on 8 vCPUs (Intel Xeon).", "r²SCAN single point with force-theorem magnetic anisotropy, continued from the converged state, 2 runs (11 atoms, 225 k-points, spin-polarised): 6.2 min (1,800-point k-mesh for the non-self-consistent bands) and 16 min (6,075-point k-mesh for the non-self-consistent bands) on 8 vCPUs (Intel Xeon).", "Together these used 3.1 vCPU-hours."]}}